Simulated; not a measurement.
{"formula": "Ca2ZnGe2", "space_group": "C2/m", "property": "orbital make-up of the electronic states", "method": {"name": "r²SCAN, with Löwdin's projections of the states", "program": "our DFT code", "known_error": "In our tests on 61 crystals, our DFT code and VASP agreed within 0.05 eV on a centre and 1 point on a share nine times in ten, but another choice of orbitals often changes a share by 10 to 60% of itself, and typically moves a centre by 0.1 eV, or by 0.3 for an early metal's d and 0.7 for a metal's p."}, "notes": ["Our DFT code projects the states on free atoms' orbitals, made orthogonal by Löwdin's method, and our own script averages over energy, so counts and shares are approximate.", "A shell's centre is the mean energy of the middle 80% of its filled states, over all its element's atoms, and its marks are the means around their 10% and 90% points. Its count includes its share of the bonds, so a formally empty shell has one too.", "In our tests against measurement (in arXiv:1505.05245 and arXiv:2007.11150), r²SCAN put the d states of Zn and Cd 1.6 to 3.2 eV too high.", "Energies are from the Fermi level, and states are counted down to −17 eV. A shell may have gaps between its marks, so its centre is a mean and needn't be a level. Weight in a distant band can pull a mark far out, and the centre too.", "Densities of states are of both spins, and are converged to about 5%, except beside narrow peaks and in dips. Those at the Fermi level are averaged over about 0.1 eV, so beside a steep edge they take in its tail.", "The rest of the states lies in shells that aren't named, such as most elements' outer s, or in no orbital, as between the atoms. Most metals' empty p shells aren't projected on, so their neighbours' counts and shares take in part of that weight.", "The empty d shell of Ca is projected on for the shares, and not for the counts.", "The d shell of Ca is wide enough to take in part of the neighbours' states, so its weight at the Fermi level can be too high."], "structure": {"cell": {"a": 10.642, "b": 4.497, "c": 10.55, "beta": 118.88}, "sites": [["Ca", "4i", 0.0106, 0, 0.3294], ["Ca", "4i", 0.1836, 0, 0.1033], ["Zn", "4i", 0.2797, 0, 0.6472], ["Ge", "4i", 0.3614, 0, 0.4423], ["Ge", "4i", 0.4829, 0, 0.115]], "relaxed_in": "r²SCAN", "starting_structure": "a calculated one from the Alexandria database"}, "values": {"filled_shells": {"Zn 3d": {"electrons_per_atom": 10.0, "centre_eV": -8.02, "lower_mark_eV": -8.3, "upper_mark_eV": -7.7}, "Ge 4s": {"electrons_per_atom": 1.6, "centre_eV": -8.87, "lower_mark_eV": -10.7, "upper_mark_eV": -4.7}, "Ge 4p": {"electrons_per_atom": 3.9, "centre_eV": -2.79, "lower_mark_eV": -6.1, "upper_mark_eV": -1.1}}, "states_at_the_fermi_level_per_eV_per_atom": 0.13, "mean_states_per_eV_per_atom_in_ranges_from_the_fermi_level": {"−1.5 to 0 eV": 0.25, "−0.3 to 0 eV": 0.077, "0 to 0.3 eV": 0.42, "0 to 1.5 eV": 0.51}, "shares_at_the_fermi_level_percent": {"Ca 3d": 43, "Ge 4p": 27, "Ge 4s": 5, "Zn 3d": 1, "the rest": 25}, "states_at_the_fermi_level_per_eV_per_atom_of_its_element": {"Ca 3d": 0.14, "Zn 3d": 0.004, "Ge 4s": 0.018, "Ge 4p": 0.086}}, "ground_state": {"method": "r²SCAN", "program": "our DFT code", "energy_above_hull_meV_per_atom": 41, "magnetic_order": "none"}, "notes_on_the_results": {"notes": ["Within 1.5 eV of the Fermi level the density of states, per eV and atom and averaged over about 0.1 eV, is highest (0.70) at +0.50 eV. Within 1.5 eV of the Fermi level it is lowest (0.073) at −0.15 eV."]}, "run_times": {"this_property": ["Our DFT code, r²SCAN single point with density of states, 2 runs (10 atoms, 9×9×9 k-mesh, 16×16×16 k-mesh for the density of states): 79 to 84 s each on 16 vCPUs (AMD EPYC).", "Of these, the runs added for the analysis of the shells (methods run: r²SCAN) used 21 vCPU-minutes.", "Of these, the runs added for the analysis of the Fermi level (methods run: r²SCAN) used 22 vCPU-minutes.", "A calculation may also rest on runs that weren't added for it."]}}